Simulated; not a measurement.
{"formula": "Sc2AlMoO6", "space_group": "R3", "property": "altermagnetism and spin splitting", "method": {"name": "r²SCAN+U (U = 2.7 eV on Mo)", "program": "our DFT code", "known_error": "Its classing of a given order agreed with a second analysis for all 137 antiferromagnets in our tests, so it is as sure as the calculated order and structure."}, "notes": ["These values belong to the calculated collinear order, which may well not be the real one, and another order would have others.", "The remaining notes are on the crystal's structure and ground state.", "In r²SCAN+U, our DFT code puts Mo₂O₃, of which our lists have no measured sample, 0.2 eV per Mo below a mixture of Mo and MoO₂, with the metal at its fitted energy. VASP, whose U acts on other orbitals, puts it 0.1 eV above. So the energy of a reaction in which trivalent Mo changes its valence is unsure by a few tenths of an eV per Mo, which can bear on the energy above the hull.", "The gap in r²SCAN+U may be too narrow, but a U on Mo or W can also open a gap in a crystal that is really a metal.", "r²SCAN+U can choose the wrong magnetic order, or give one to a crystal that really has none."], "values": {"is_altermagnet": false, "largest_spin_moment_within_a_sphere_μB": 1.69}, "structure": {"cell": {"a": 5.21, "c": 13.876}, "sites": [["Sc", "3a", 0, 0, 0], ["Sc", "3a", 0, 0, 0.5], ["Al", "3a", 0, 0, 0.2084], ["Mo", "3a", 0, 0, 0.7087], ["O", "9b", 0.0342, 0.3341, 0.2748], ["O", "9b", 0.0517, 0.6756, 0.782]], "relaxed_in": "r²SCAN+U (U = 2.7 eV on Mo)", "starting_structure": "a calculated one from the Alexandria database"}, "ground_state": {"method": "r²SCAN+U", "program": "our DFT code", "energy_above_hull_meV_per_atom": 58, "magnetic_order": "antiferromagnetic"}, "notes_on_the_results": {"notes": ["In the calculated order, spins are opposed in 2/3 of the Mo–Mo pairs at 5.21 Å and in 2/3 at 5.52 Å. The real crystal's pattern can be another.", "It isn't an altermagnet, since a translation takes one spin's atoms to the other's, which makes the two spins' bands the same at every k-point. None of the orders that were searched is one."]}}